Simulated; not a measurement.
{"formula": "Ti5Sn3", "space_group": "P6_3/mcm", "property": "shifts of the vibrations at Γ with pressure", "method": {"name": "harmonic modes at Γ, from force constants by perturbation theory in r²SCAN, in cells with 2% less and more volume, with the shape and atoms relaxed", "program": "The DFT code, with our own scripts for the modes and their slopes", "known_error": "In our only test on a metal, Sb, the slope was nearly twice the measured one, while in 14 insulators without moments, half of 62 measured slopes, all under 10 cm⁻¹ per GPa, were met within 0.4."}, "notes": ["A Grüneisen parameter is −d ln ν/d ln V, and a slope is that times the frequency over the bulk modulus, both at zero pressure and 0 K.", "In our tests, two codes' Grüneisen parameters differed by up to 0.15 for lines above 170 cm⁻¹, and mostly by up to 0.4 for those from 90 to 150, and none under 90 was compared. For a line near 90 cm⁻¹ that pressure softens fast, they were −5.9 and −4.4.", "The k-points can move a metal's low modes far: in our tests a denser mesh raised one by half in one metal, and made a large imaginary one real in another.", "The values leave out spin–orbit coupling."], "caution": "Some of these results are doubtful; see the notes after them.", "structure": {"cell": {"a": 8.04, "c": 5.426}, "sites": [["Ti", "4d", "1/3", "2/3", 0], ["Ti", "6g", 0.2441, 0, 0.25], ["Sn", "6g", 0.6088, 0, 0.25]], "relaxed_in": "r²SCAN", "starting_structure": "a measured one from the Crystallography Open Database"}, "values": {"highest_mode_slope_cm-1_per_GPa": 5.0, "highest_mode_gruneisen_parameter": 1.78, "least_gruneisen_parameter_of_modes_from_50_cm-1": 0.6, "modes": [{"frequency_cm-1": 78, "symmetry": "E2u", "allowed_in": "neither Raman nor infrared", "gruneisen_parameter": 2.2, "slope_cm-1_per_GPa": 1.5, "kinetic_energy_and_motion": "Sn 60%, Ti 40%"}, {"frequency_cm-1": 86, "symmetry": "E1g", "allowed_in": "Raman", "gruneisen_parameter": 1.3, "slope_cm-1_per_GPa": 1.0, "kinetic_energy_and_motion": "Sn 64%, Ti 36%"}, {"frequency_cm-1": 90, "symmetry": "B1u", "allowed_in": "neither Raman nor infrared", "gruneisen_parameter": 2.5, "slope_cm-1_per_GPa": 2.0, "kinetic_energy_and_motion": "Sn 52%, Ti 48%"}, {"frequency_cm-1": 105, "symmetry": "B2g", "allowed_in": "neither Raman nor infrared", "gruneisen_parameter": 2.6, "slope_cm-1_per_GPa": 2.4, "kinetic_energy_and_motion": "Ti 52%, Sn 48%"}, {"frequency_cm-1": 109, "symmetry": "E2g", "allowed_in": "Raman", "gruneisen_parameter": 1.3, "slope_cm-1_per_GPa": 1.2, "kinetic_energy_and_motion": "Sn 72%, Ti 28%"}, {"frequency_cm-1": 118, "symmetry": "A1g", "allowed_in": "Raman", "gruneisen_parameter": 2.4, "slope_cm-1_per_GPa": 2.5, "kinetic_energy_and_motion": "Sn 51%, Ti 49%"}, {"frequency_cm-1": 122, "symmetry": "A2g", "allowed_in": "neither Raman nor infrared", "gruneisen_parameter": 1.3, "slope_cm-1_per_GPa": 1.4, "kinetic_energy_and_motion": "Sn 77%, Ti 23%"}, {"frequency_cm-1": 126, "symmetry": "E1u", "allowed_in": "infrared", "gruneisen_parameter": 1.0, "slope_cm-1_per_GPa": 1.1, "kinetic_energy_and_motion": "Sn 68%, Ti 32%"}, {"frequency_cm-1": 146, "symmetry": "B2u", "allowed_in": "neither Raman nor infrared", "gruneisen_parameter": 1.6, "slope_cm-1_per_GPa": 2.1, "kinetic_energy_and_motion": "Sn 78%, Ti 22%"}, {"frequency_cm-1": 149, "symmetry": "E2g", "allowed_in": "Raman", "gruneisen_parameter": 0.6, "slope_cm-1_per_GPa": 0.8, "kinetic_energy_and_motion": "Ti 89%"}, {"frequency_cm-1": 156, "symmetry": "E2g", "allowed_in": "Raman", "gruneisen_parameter": 1.5, "slope_cm-1_per_GPa": 2.0, "kinetic_energy_and_motion": "Sn 79%, Ti 21%"}, {"frequency_cm-1": 165, "symmetry": "E1u", "allowed_in": "infrared", "gruneisen_parameter": 1.4, "slope_cm-1_per_GPa": 2.0, "kinetic_energy_and_motion": "Ti 82%, Sn 18%"}, {"frequency_cm-1": 182, "symmetry": "E2u", "allowed_in": "neither Raman nor infrared", "gruneisen_parameter": 1.83, "slope_cm-1_per_GPa": 2.9, "kinetic_energy_and_motion": "Ti 62%, Sn 38%"}, {"frequency_cm-1": 182, "symmetry": "A2u", "allowed_in": "infrared", "gruneisen_parameter": 1.25, "slope_cm-1_per_GPa": 2.0, "kinetic_energy_and_motion": "Ti 79%, Sn 21%"}, {"frequency_cm-1": 194, "symmetry": "B2g", "allowed_in": "neither Raman nor infrared", "gruneisen_parameter": 1.96, "slope_cm-1_per_GPa": 3.4, "kinetic_energy_and_motion": "Sn 52%, Ti 48%"}, {"frequency_cm-1": 195, "symmetry": "E1g", "allowed_in": "Raman", "gruneisen_parameter": 1.37, "slope_cm-1_per_GPa": 2.3, "kinetic_energy_and_motion": "Ti 78%, Sn 22%"}, {"frequency_cm-1": 195, "symmetry": "A1g", "allowed_in": "Raman", "gruneisen_parameter": 1.47, "slope_cm-1_per_GPa": 2.5, "kinetic_energy_and_motion": "Ti 51%, Sn 49%"}, {"frequency_cm-1": 196, "symmetry": "B1u", "allowed_in": "neither Raman nor infrared", "gruneisen_parameter": 1.43, "slope_cm-1_per_GPa": 2.5, "kinetic_energy_and_motion": "Ti 53%, Sn 47%"}, {"frequency_cm-1": 204, "symmetry": "B1g", "allowed_in": "neither Raman nor infrared", "gruneisen_parameter": 1.38, "slope_cm-1_per_GPa": 2.5, "kinetic_energy_and_motion": "Ti 100%"}, {"frequency_cm-1": 213, "symmetry": "A2u", "allowed_in": "infrared", "gruneisen_parameter": 1.47, "slope_cm-1_per_GPa": 2.8, "kinetic_energy_and_motion": "Ti 81%, Sn 19%"}, {"frequency_cm-1": 250, "symmetry": "E2g", "allowed_in": "Raman", "gruneisen_parameter": 1.7, "slope_cm-1_per_GPa": 3.7, "kinetic_energy_and_motion": "Ti 82%, Sn 18%"}, {"frequency_cm-1": 261, "symmetry": "E1u", "allowed_in": "infrared", "gruneisen_parameter": 1.82, "slope_cm-1_per_GPa": 4.2, "kinetic_energy_and_motion": "Ti 80%, Sn 20%"}, {"frequency_cm-1": 261, "symmetry": "E2u", "allowed_in": "neither Raman nor infrared", "gruneisen_parameter": 1.59, "slope_cm-1_per_GPa": 3.6, "kinetic_energy_and_motion": "Ti 99%"}, {"frequency_cm-1": 270, "symmetry": "B2u", "allowed_in": "neither Raman nor infrared", "gruneisen_parameter": 1.64, "slope_cm-1_per_GPa": 3.9, "kinetic_energy_and_motion": "Ti 78%, Sn 22%"}, {"frequency_cm-1": 271, "symmetry": "E1u", "allowed_in": "infrared", "gruneisen_parameter": 1.62, "slope_cm-1_per_GPa": 3.9, "kinetic_energy_and_motion": "Ti 66%, Sn 34%"}, {"frequency_cm-1": 274, "symmetry": "E1g", "allowed_in": "Raman", "gruneisen_parameter": 1.45, "slope_cm-1_per_GPa": 3.5, "kinetic_energy_and_motion": "Ti 87%"}, {"frequency_cm-1": 279, "symmetry": "A2g", "allowed_in": "neither Raman nor infrared", "gruneisen_parameter": 1.48, "slope_cm-1_per_GPa": 3.6, "kinetic_energy_and_motion": "Ti 87%"}, {"frequency_cm-1": 280, "symmetry": "E2g", "allowed_in": "Raman", "gruneisen_parameter": 1.59, "slope_cm-1_per_GPa": 3.9, "kinetic_energy_and_motion": "Ti 80%, Sn 20%"}, {"frequency_cm-1": 312, "symmetry": "B1u", "allowed_in": "neither Raman nor infrared", "gruneisen_parameter": 1.77, "slope_cm-1_per_GPa": 4.8, "kinetic_energy_and_motion": "Ti 99%"}, {"frequency_cm-1": 322, "symmetry": "A2g", "allowed_in": "neither Raman nor infrared", "gruneisen_parameter": 1.78, "slope_cm-1_per_GPa": 5.0, "kinetic_energy_and_motion": "Ti 90%"}], "bulk_modulus_GPa": 114, "percent_change_of_axes_for_1_percent_of_volume": {"a": 0.3, "c": 0.39}}, "ground_state": {"method": "r²SCAN", "program": "dft", "energy_above_hull_meV_per_atom": 0, "magnetic_order": "none"}, "notes_on_the_results": {"notes": ["If it's really a metal, free electrons largely hide the infrared lines.", "A separate calculation of its harmonic spectrum, by frozen waves, found no imaginary mode at its own wavevectors."]}, "run_times": {"this_property": ["r²SCAN relaxation in a fixed cell, 5 runs (16 atoms, 324 k-points): from 19 s (3 steps) to 28 s (4 steps) on 16 vCPUs (AMD EPYC), summing to 1.8 min.", "r²SCAN DFPT Γ-point phonons with their ground state, 3 runs (16 atoms, 324 k-points): 13 to 31 min each on 16 vCPUs, summing to 60 min.", "Together these used 16 vCPU-hours."]}}